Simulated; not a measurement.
{"step": "Zr(N(CH3)2)3(Cp)* + H* → Zr(N(CH3)2)2(Cp)* + HN(CH3)2*", "abbreviations": {"Cp": "cyclopentadienyl, C5H5"}, "face": "ZrSi₂(021)", "about": "Part of a network of reactions for the thermal atomic layer deposition of ZrSi2 on itself. The slab was cut from the crystal at rev-vdW-DF2's lattice (a = 3.698, b = 14.789, c = 3.674 Å), and is 8.9 Å thick, with its lowest 56% of atoms held and Si outermost. In rev-vdW-DF2 it had the lowest surface energy, by only 2.8%, of 36 endings of 9 low-index faces that aren't polar, each in its smallest cell, at chemical potentials midway between those of the film's equilibria with its two neighbouring solids. In rev-vdW-DF2's tests of this slab with Cl, CO and an adatom, a finer k-mesh than the energies' moved an energy of adsorption by up to 0.02 eV (1.3%), a wider cell (where the site was the same) by 0.03 eV (2.3%), and more held layers by 0.10 eV (7.1%), where the percentages are of those energies' mean size. By rev-vdW-DF2's static energies this ending would take up more Si even at the film's Si-poor limit, so a lone fragment here binds to a face that would probably be partly covered.", "method": "Plane-wave PAW DFT in our DFT code. rev-vdW-DF2 made the structures and vibrations, from starts that learned potentials proposed, and r²SCAN+rVV10, optB88-vdW and RPBE are single points on those structures. optB88-vdW is close kin to rev-vdW-DF2, so their agreement shows little, and RPBE has no dispersion, so it binds large fragments too weakly. A star marks what is adsorbed. Each fragment is alone in its cell on a clean face, where a film that grows is crowded and rough. Energies are electronic, with no zero-point energy unless they say so. The slab is Zr30Si60, with its lowest 50 atoms held, in a cell of 1.53 nm² by 27.5 Å, with a dipole correction. Its k-mesh is 2×2 shifted for structures and 2×2 shifted for energies, which are extrapolated from a Gaussian smearing of 0.2 eV. Each energy had a search for lower electronic states. rev-vdW-DF2's also tested for a magnet, and the other methods have spin only where it found one. Wavenumbers are with the slab held still, so by the reduced mass the stretch of a bond to one of its atoms is too low, by up to about half where that atom is much the lighter. Reactants and products are each at their lowest found, and apart, from runs that aren't among those timed here. For a metal complex that any cycle doses, a whole silane, H2, O2, O3 and N2O, that is only among the forms in which it lands from the gas. Atoms count as bonded within 1.22 times the sum of their covalent radii plus 0.1 Å, and hollows of different stacking aren't told apart.", "search": "The learned potential PET-MAD began 36 scans and 80 guesses with the bonds half made, and refined the lowest, which it also tried at 24 other places. Another learned potential climbed from 32 copies of the lowest tops. DFT tried 1 of the lowest paths, and a lower one may exist. Moves between sites and conformers are taken to be faster than the step. One calculator jumped between all these structures, which is the likely cause of any warning on its trajectory's energy.", "known_errors": ["Against 15 barriers of small molecules on Ru, Rh, Ir and NiAl, derived from measurements (three are those of functionals that match molecular beams, one of them RPBE), the mean absolute error was 0.41 eV (46% of the mean size) in rev-vdW-DF2, 0.50 (55%) in r²SCAN+rVV10, 0.35 (39%) in optB88-vdW and 0.16 (18%) in RPBE. On average rev-vdW-DF2 put the 7 from the gas 0.56 eV (77%) too low, the 5 splittings on the surface 0.29 eV (31%) too low and the 3 recombinations 0.28 eV (22%) too high. In rev-vdW-DF2, 29 differences between them of over 0.2 eV (0.87 on average) were 58% off, and 86% had the right sign. So rev-vdW-DF2 missed our pass mark (0.2 eV and 25%, with differences under 50% off and 85% right in sign). RPBE met it. Trends between faces are barely tested. No measured case had a halogen, a precursor or a large ligand, or was on Mo or a silicide.", "In all 26 whole reactions that were checked against tabulated enthalpies (of metal halides, carbonyls and RuO₄), all four methods put the way from the gaseous precursor to the film too far uphill, by a mean 1.6 to 1.9 eV a molecule (47% to 57% of the mean size). Their spread doesn't show this error, and how it's shared among the steps is unknown.", "A random 162 steps were searched again on PET-MAD alone, about three times as hard and from another seed. In rev-vdW-DF2 its top was over 0.1 eV lower (about 14% of a typical barrier) in 24, and that much higher in 11. Only 10 of the lower ones were converged saddles that lead to the products, and those were at most 0.5 eV lower.", "As a test of the program alone, VASP made r²SCAN+rVV10 single points on the same structures for 1099 steps of smaller fragments without spin. Its barriers differed from our DFT code's by a mean 0.004 eV (0.6% of their mean size), and by at most 0.03."], "outcome": "The top is a saddle that was converged on DFT's forces, with a negative curvature along its mode. DFT relaxations from its two sides gave the structures before and after it. Those could stop at 0.05 eV/Å, so either may be a shelf and no true minimum. It's the highest point of a path of several stages, not all of which DFT followed.", "top_above_the_reactants_eV": {"r²SCAN+rVV10": 1.2, "optB88-vdW": 1.28, "RPBE": 1.59}, "reaction_energy_eV": {"rev-vdW-DF2": -1.15, "optB88-vdW": -0.96, "RPBE": -0.19, "signs": "agree"}, "rates": {"about": "By transition-state theory, at kT/h over the highest in free energy of the top and the two sides, with no tunnelling, diffusion or count of equivalent paths. Where two fragments meet, a constant is per site, and is to be multiplied by both coverages. The adsorbate's atoms vibrate harmonically on a rigid slab, with imaginary modes and those under 50 cm⁻¹ raised to that, which understates the entropy of what is loosely bound.", "°C": [200, 300, 400], "forward": {"rev-vdW-DF2_zero_point_change_to_the_top_eV": 0.18, "rev-vdW-DF2_prefactor_over_the_top_at_300_°C_per_s": "5.4e+11", "log10_rate_constant_per_s": {"rev-vdW-DF2": [-2.5, 0.0, 1.7], "r²SCAN+rVV10": [-3.0, -0.4, 1.3], "optB88-vdW": [-3.8, -1.1, 0.8], "RPBE": [-7.0, -3.8, -1.5], "range": [4.5, 3.8, 3.2], "range_without_RPBE": [1.3, 1.1, 0.9]}}, "backward": {"rev-vdW-DF2_zero_point_change_to_the_top_eV": -0.01, "rev-vdW-DF2_prefactor_over_the_top_at_300_°C_per_s": "1.7e+13", "log10_rate_constant_per_s": {"rev-vdW-DF2": [-11.3, -7.0, -3.9], "r²SCAN+rVV10": [-11.8, -7.4, -4.3], "optB88-vdW": [-10.5, -6.3, -3.4], "RPBE": [-5.6, -2.3, 0.0], "range": [6.2, 5.1, 4.3], "range_without_RPBE": [1.3, 1.1, 0.9]}}}, "in_rev-vdW-DF2": {"apart": {"Zr(N(CH3)2)3(Cp)*": "N to 1 Si", "H*": "H to 1 Si and 1 Zr", "Zr(N(CH3)2)2(Cp)*": "Zr to 2 Si and 2 Zr; N to 1 Zr (×2)", "HN(CH3)2*": "N to 1 Si"}, "along_the_path": {"before": {"eV_against_the_top_on_the_structures_mesh": -0.58, "parting_Zr1–N24_Å": 2.33, "forming_N24–H39_Å": 1.07, "bonded": "Zr to 2 Si and 1 Zr; N to 1 Si (×2)"}, "top": {"eV_against_the_top_on_the_structures_mesh": 0.0, "parting_Zr1–N24_Å": 3.16, "forming_N24–H39_Å": 1.04, "bonded": "Zr to 2 Si and 1 Zr; N to 1 Si (×2)"}, "after": {"eV_against_the_top_on_the_structures_mesh": -1.05, "parting_Zr1–N24_Å": 5.24, "forming_N24–H39_Å": 1.03, "bonded": "Zr to 2 Si and 1 Zr; N to 1 Si (×2)"}}, "at_the_top": {"bonds_to_the_slab_Å": {"Zr1–Si(s)": [2.99, 3.01], "Zr1–Zr(s)": [3.58], "N6–Si(s)": [1.98], "N15–Si(s)": [1.98]}, "own_bonds_Å": {"Zr1–C2": 2.7, "Zr1–H3": 2.31, "Zr1–N6": 2.23, "C2–N6": 1.46, "N6–C7": 1.47, "Zr1–N15": 2.28, "C11–N15": 1.48, "N15–C16": 1.48, "C20–N24": 1.47, "N24–C25": 1.47, "Zr1–C29": 2.62, "Zr1–C31": 2.55, "C29–C31": 1.41, "Zr1–C33": 2.53, "C31–C33": 1.42, "Zr1–C35": 2.59, "C33–C35": 1.41, "Zr1–C37": 2.64, "C29–C37": 1.42, "C35–C37": 1.42}, "bader_charge_e": -0.05, "bader_charges_e": {"Zr1": 1.84, "C2": 0.24, "N6": -1.33, "C7": 0.31, "C11": 0.27, "N15": -1.33, "C16": 0.29, "C20": 0.31, "N24": -1.01, "C25": 0.3, "C29": -0.12, "C31": -0.15, "C33": -0.15, "C35": -0.13, "C37": -0.13}, "work_function_eV": {"clean": 4.93, "with_it": 3.24}, "d_band_centre_of_the_bonded_atoms_when_clean_eV": 1.31, "largest_move_of_a_slab_atom_Å": 0.19, "wavenumbers_cm-1": "78i 41 49 55 67 70 83 93 108 118 125 148 165 185 188 198 199 219 226 229 243 254 256 269 277 296 303 317 327 343 361 409 419 422 472 477 588 590 789 795 805 834 835 843 874 881 886 897 941 990 1009 1010 1017 1022 1040 1045 1057 1060 1068 1096 1098 1105 1117 1121 1140 1157 1187 1194 1217 1253 1335 1370 1375 1377 1378 1380 1392 1403 1404 1405 1408 1420 1425 1427 1432 1434 1441 1442 1445 1448 1452 1465 1467 2757 2821 2877 2881 2887 2892 2902 2946 2950 2953 2958 2963 2994 2999 3004 3019 3023 3023 3094 3138 3152 3163 3176 3201", "structure_Å": "Zr1 0.00 0.00 2.42; C2 2.36 1.30 2.21; H3 1.38 1.84 2.21; H4 2.94 1.78 1.39; H5 2.85 1.51 3.17; N6 2.18 -0.13 1.99; C7 3.30 -0.89 2.57; H8 3.43 -0.64 3.63; H9 3.12 -1.97 2.46; H10 4.24 -0.65 2.04; C11 -2.39 1.90 2.63; H12 -3.03 2.67 2.16; H13 -2.44 2.03 3.73; H14 -2.80 0.92 2.36; N15 -1.00 2.03 2.15; C16 -0.48 3.35 2.56; H17 -1.18 4.14 2.22; H18 -0.38 3.41 3.65; H19 0.49 3.57 2.08; C20 -3.92 -1.43 2.98; H21 -3.91 -1.48 4.08; H22 -4.20 -0.42 2.66; H23 -4.70 -2.12 2.62; N24 -2.60 -1.80 2.45; C25 -2.35 -3.23 2.70; H26 -3.13 -3.86 2.24; H27 -2.37 -3.42 3.79; H28 -1.38 -3.53 2.29; C29 0.98 -1.12 4.57; H30 1.82 -1.81 4.49; C31 -0.37 -1.47 4.46; H32 -0.74 -2.48 4.30; C33 -1.15 -0.30 4.65; H34 -2.24 -0.24 4.64; C35 -0.26 0.78 4.87; H36 -0.54 1.81 5.07; C37 1.06 0.28 4.82; H38 1.96 0.86 4.97; H39 -2.60 -1.67 1.42; Zr(s) -0.73 -0.80 -1.00; Si(s) -0.99 1.73 0.19; Si(s) 1.83 -0.70 0.13"}}, "notes": ["Zr(N(CH3)2)3(Cp)* is taken as it lands from the gas, with no full bond from its Zr to the slab. A form with one may be much lower, and may be the one in which it lands on another face.", "Whatever has over nine atoms other than H is in a wider cell than the rest. Each energy is taken against its own cell's clean slab."], "run_times": ["a search for a fragment's poses with the learned potential PET-MAD (128 atoms): 1,498 s on 16 vCPUs (AMD EPYC).", "a search for a step's saddles with the learned potential PET-MAD (129 atoms): 8,829 s on 16 vCPUs (Intel Xeon).", "rev-vdW-DF2 search for a saddle and its ends in our DFT code, with the learned potential PET-MAD choosing the steps (129 atoms): 1,028 s on 16 vCPUs (AMD EPYC).", "rev-vdW-DF2 relaxation of a slab in our DFT code (90 atoms): 52 s on 16 vCPUs (AMD EPYC).", "rev-vdW-DF2 single point on a slab in our DFT code, with a search for lower electronic states, 3 runs (90 to 129 atoms): 38 to 327 s each on 16 vCPUs (AMD EPYC, Intel Xeon).", "r²SCAN+rVV10 single point on a slab in our DFT code, with a search for lower electronic states, 2 runs (90 to 129 atoms): 129 to 161 s each on 16 vCPUs (AMD EPYC, Intel Xeon).", "optB88-vdW single point on a slab in our DFT code, with a search for lower electronic states, 2 runs (90 to 129 atoms): 39 to 42 s each on 16 vCPUs (AMD EPYC, Intel Xeon).", "RPBE single point on a slab in our DFT code, with a search for lower electronic states, 2 runs (90 to 129 atoms): 39 to 49 s each on 16 vCPUs (AMD EPYC, Intel Xeon).", "searches for saddles and their ends with a learned potential, and not DFT (129 atoms): 20 s on one shared H100.", "rev-vdW-DF2 force constants of an adsorbate by finite differences in our DFT code, 7 runs (129 atoms): 588 to 1,645 s each on 16 vCPUs (AMD EPYC, Intel Xeon)."]}